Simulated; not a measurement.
{"formula": "Y2Fe3Rh", "space_group": "P6_3/mmc", "property": "magnetocrystalline anisotropy and orbital moments", "method": {"name": "r²SCAN with spin–orbit coupling, in the projected form, by second variation, summed by tetrahedra, without the spins' canting", "program": "dft", "known_error": "On 20 ferromagnetic metals in our tests, given their measured structures and orders, it had the measured easy direction for 16 and the anisotropy constant within a factor of two for 10, but another order can reverse its sign. r²SCAN has no unique form for spins that can tilt. On 60 random magnets with small cells, in the DFT code but with smearing, older PAW data and coarser k-meshes, the spin–orbit part in its multicollinear form, which we trust less, differed from the projected form's by a median of 21%, and had the other sign for 6."}, "notes": ["The anisotropy is for 0 K, and includes the dipolar energy. We haven't tested the orbital moments against measurements.", "The remaining notes are on the crystal's structure and ground state.", "r²SCAN puts the magnetic metals Cr, Fe and Co too low in energy beside many of their compounds, so one that has been made can seem unstable, most of all where that element is among its competing phases.", "r²SCAN can give a metal moments that are too large, or that the real one lacks, and can choose the wrong order."], "caution": "Some of these results are doubtful; see the notes after them.", "values": {"anisotropy_constant_MJ_per_m3": -0.33, "anisotropy_energy_meV_per_magnetic_atom": -0.07, "easy_plane_at_right_angles_to": "c", "direction_is_clear_of_the_k_point_error": true, "field_that_turns_it_out_of_the_plane_T": 1.1, "spin_magnetisation_T": 0.78, "orbital_moments_μB": {"spins along c": {"Y": -0.006, "Fe": 0.053, "Rh": 0.046}, "spins along a": {"Y": -0.007, "Fe": 0.058, "Rh": 0.041}}}, "structure": {"cell": {"a": 5.194, "c": 8.831}, "sites": [["Y", "4f", "1/3", "2/3", 0.0635], ["Fe", "6h", 0.8329, 0.6658, 0.25], ["Rh", "2a", 0, 0, 0]], "relaxed_in": "r²SCAN", "starting_structure": "a calculated one from the Alexandria database"}, "ground_state": {"method": "r²SCAN", "program": "dft", "energy_above_hull_meV_per_atom": 119, "magnetic_order": "ferromagnetic"}, "notes_on_the_results": {"notes": ["Spin–orbit coupling is added to the collinear state by second variation. In r²SCAN the spin moments within atomic spheres are Y −0.42, Fe 2.84, Rh 0.56 μB. The magnetic atoms are taken to be those of Fe.", "The spins lie in the plane at right angles to c. Along c they cost 0.070 meV per magnetic atom more, so K = −0.326 MJ/m³, to within about 0.024 from the k-points and how they are summed.", "In meV per magnetic atom, the energy along a less that along c is made of −0.025 from spin–orbit coupling in second variation with smearing, +0.010 from removing the smearing and −0.055 from the dipolar fields between the atoms (without a sample's shape). Half the change in each element's spin–orbit energy is Y +0.051, Fe +0.016, Rh −0.091. That splits what two elements cause together equally between them, and would add up to the first part if second order were exact.", "Orbital moments are means over a site's atoms, projected on orthogonalised (Löwdin) atomic orbitals, in second variation, and positive where parallel to the atom's spin.", "As a magnet it has no easy axis, and so no magnetic hardness.", "The elements' parts nearly cancel, so second variation may be far off a self-consistent result.", "The dipolar part is summed over the spin density of the run without spin–orbit coupling. It leaves out each atom's field on itself, taking an atom to be all the points that lie nearest to it.", "In its projected form, r²SCAN sees the spin density only along the direction that is being tested, so a tilt of the spins away from that direction has no exchange field. Symmetry lets the spins cant when they lie along some of these directions. The projected form leaves out the energy of that canting, which can exceed the whole anisotropy, and reverse its sign.", "The finest k-mesh has 1,960 points. The directions' energies are summed on it by tetrahedra, which have no smearing but converge more slowly with the k-mesh. The density, the spin and orbital moments and the elements' shares have a Gaussian smearing of 0.1 eV. The PAW data and the cutoff, of 561 eV, are the defaults of the DFT code."]}, "run_times": {"this_property": ["r²SCAN single point (12 atoms, 245 k-points, spin-polarised): 21 s on 4 vCPUs (Intel Xeon).", "NumPy and SciPy, dipolar sum over the spin density: 8 s on 4 vCPUs (Intel Xeon).", "r²SCAN single point with force-theorem magnetic anisotropy, continued from the converged state (12 atoms, 245 k-points, 1,960-point k-mesh for the non-self-consistent bands, spin-polarised): 3.2 min on 4 vCPUs (Intel Xeon).", "Together these used 15 vCPU-minutes."]}}